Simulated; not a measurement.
{"formula": "TiNbMo2", "space_group": "Fm-3m", "property": "optical response and colour of a metal", "method": {"name": "r²SCAN", "program": "dft", "known_error": "In our tests on 21 metals, its reflectance near 633 nm missed the measured one by 4 percentage points in the median, but by 19 to 28 in copper, TiN and AuAl₂, and in an earlier test by 38 in VN."}, "notes": ["The spectrum is that of independent particles, without local fields or spin–orbit coupling. The free electrons' damping isn't calculated, but taken as 0.1 eV. The transitions between bands are smeared by 0.1 eV, and their lifetimes, which would smooth peaks and dips, are left out.", "A reflectance is a flat surface's at normal incidence, and the colour is that of its mirror reflection in daylight. They and ε are means over polarisations. The film is free-standing and has that mean ε, and the sunlight is AM1.5G. The sphere is far smaller than the wavelength, and a value for a range is a mean over photon energy.", "The lowest plasmon is taken as the first energy at which ε₁ rises through zero with an ε₂ under 2, or under 5 if that zero is sharp. The strongest peak of energy loss can lie far higher. Over 8 eV ε₁ often grazes zero, so the plasmon can be many eV wide, and another zero could have counted. Its energy hasn't been tested against measurement."], "values": {"unscreened_plasma_energy_of_free_electrons_eV": 7.75, "lowest_plasmon_eV": 11.0, "interband_onset_eV": null, "reflectance_percent": {"450 nm": 55, "550 nm": 54, "633 nm": 56, "650 nm": 56}, "permittivity_at_633_nm": {"ε1": -2.4, "ε2": 19}, "interband_ε2": {"0.5 eV": 79, "0.75 eV": 53, "1 eV": 30, "1.25 eV": 27, "1.5 eV": 18, "2 eV": 19, "3 eV": 20, "5 eV": 16}, "plasmonic_quality_−ε1/ε2_at_633_nm": 0.12, "colour_CIELAB": {"L*": 79, "a*": 1, "b*": -1, "C*": 1}, "sunlight_absorbed_by_an_opaque_piece_percent": 32, "daylight_through_a_10_nm_film_percent": 21, "absorption_of_a_small_sphere_in_water_um2_per_um3": {"400 to 700 nm": 12, "700 to 1350 nm": 4.0}, "mean_interband_ε2_from_800_to_2500_nm": 38}, "structure": {"cell": {"a": 6.373}, "sites": [["Ti", "4a", 0, 0, 0], ["Nb", "4b", 0.5, 0.5, 0.5], ["Mo", "8c", 0.25, 0.25, 0.25]], "relaxed_in": "r²SCAN", "starting_structure": "a calculated one from the Alexandria database"}, "ground_state": {"method": "r²SCAN", "program": "dft", "energy_above_hull_meV_per_atom": 48, "magnetic_order": "none"}, "notes_on_the_results": {"notes": ["The mean ε₁ first rises through zero at 2.13 eV, but with an ε₂ of 20 that is too damped to count as a plasmon. The lowest zero that is sharp, or has little loss, is the plasmon at 11.00 eV.", "Up to 8 eV, the mean ε₂ of the transitions between bands has local peaks of 22 at 2.6 eV and 23 at 4.2 eV. It is already over 1 at 0.3 eV, the lowest energy that is looked at, so no onset is given. A clear window, in which it stays under 1 just above the plasmon, is looked for only where the plasmon lies under 5 eV.", "The absorption of a small sphere of it in water has no strong, clear peak between 0.5 and 5 eV, but rises to 27 μm² per μm³ by 5 eV. The sphere's plasmon needs ε₁ near −3.5 and a small ε₂."]}, "run_times": {"this_property": ["r²SCAN single point with independent-particle optics (4 atoms, 1,024 k-points, 69 bands, k·p interpolation between the k-points): 28 s on 4 vCPUs (AMD EPYC)."]}}